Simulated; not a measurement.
{"formula": "Sc2Pt3Si5", "space_group": "Cmc2_1", "property": "Bader charges", "method": {"name": "r²SCAN, with Bader's analysis of the density", "program": "our DFT code", "known_error": "In our tests on over 100 crystals, our DFT code's and VASP's mean charges of an element differed by 0.01 e in the median, and by about 0.3 e at most, in perchlorates, where our DFT code's match a calculation with all the electrons."}, "notes": ["Sites are numbered by element in the order of the structure's list, and are given only where an element's atoms differ by 0.05 e or more.", "A Bader charge is not an oxidation state: in a salt it's usually smaller, and in an alloy it also counts how the atoms share the space.", "Our own script averages the atoms' charges, and gives any maximum of the density on a bond between two like atoms of a non-metal or metalloid to those atoms.", "Electrons between the atoms, as in an electride, count as an atom's unless the density has a maximum there.", "The values leave out spin–orbit coupling."], "values": {"mean_charges_e": {"Sc": 1.6, "Pt": -2.03, "Si": 0.58}, "charges_of_unlike_sites_e": {"Sc1": 1.63, "Sc2": 1.58, "Pt1": -2.09, "Pt2": -1.97, "Pt3": -2.04, "Si1": 0.56, "Si2": 0.84, "Si3": 0.42, "Si4": 0.63, "Si5": 0.44}, "mean_basin_volumes_Å3": {"Sc": 10.5, "Pt": 23.5, "Si": 13.2}}, "structure": {"cell": {"a": 4.09, "b": 23.018, "c": 6.702}, "sites": [["Sc", "4a", 0, 0.0198, 0], ["Sc", "4a", 0, 0.3256, -0.0045], ["Pt", "4a", 0, 0.1061, 0.7323], ["Pt", "4a", 0, 0.2768, 0.5453], ["Pt", "4a", 0, 0.4446, 0.777], ["Si", "4a", 0, 0.1025, 0.3634], ["Si", "4a", 0, 0.2053, 0.8242], ["Si", "4a", 0, 0.2126, 0.2438], ["Si", "4a", 0, 0.3829, 0.4697], ["Si", "4a", 0, 0.4523, 0.1572]], "relaxed_in": "r²SCAN", "starting_structure": "a calculated one from the Alexandria database"}, "ground_state": {"method": "r²SCAN", "program": "our DFT code", "energy_above_hull_meV_per_atom": 46, "magnetic_order": "none"}, "run_times": {"this_property": ["Our DFT code, r²SCAN single point with Bader charges (20 atoms, 336 k-points): 38 s on 16 vCPUs (AMD EPYC)."]}}